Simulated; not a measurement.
{"formula": "CaMg2", "space_group": "P6_3/mmc", "property": "plasma frequency and Fermi velocity", "method": {"name": "r²SCAN", "program": "The DFT code and BoltzTraP2 26.3.1", "known_error": "In our tests on 28 metals, its plasma frequencies missed the measured ones by 13% in the median and were mostly too high, most of all in the magnets Fe and FeSn, at 1.7 and 2.6 times the measured."}, "notes": ["BoltzTraP2 interpolated the bands from 850 irreducible k-points. The sums over the Fermi surface are at 300 K, without spin–orbit coupling. The plasma frequency is Drude's, unscreened. All electrons are taken to have one mean free path λ, which isn't calculated. Correlations that make electrons heavier are left out."], "caution": "Some of these results are doubtful; see the notes after them.", "values": {"plasma_frequency_eV": 4.22, "rms_fermi_velocity_1e5_m_per_s": 5.89, "resistivity_times_mean_free_path_1e-16_ohm_m2": 17.3, "lowest_plasma_frequency_eV": 4.13, "highest_plasma_frequency_eV": 4.39, "resistivity_times_mean_free_path_along_best_axis_1e-16_ohm_m2": 16.3, "resistivity_times_mean_free_path_along_worst_axis_1e-16_ohm_m2": 17.8}, "structure": {"cell": {"a": 6.232, "c": 10.084}, "sites": [["Ca", "4f", "1/3", "2/3", 0.0619], ["Mg", "2a", 0, 0, 0], ["Mg", "6h", 0.8315, 0.663, 0.25]], "relaxed_in": "r²SCAN", "starting_structure": "a measured one from the Crystallography Open Database"}, "ground_state": {"method": "r²SCAN", "program": "dft", "energy_above_hull_meV_per_atom": 0, "magnetic_order": "none"}, "notes_on_the_results": {"notes": ["The plasma frequency is 4.13 eV in the ab plane and 4.39 along c, with a root mean square of 4.22.", "The resistivity times λ is 17.8 × 10⁻¹⁶ Ω m² in the ab plane and 16.3 along c, with a harmonic mean of 17.3.", "These figures aren't quite converged: between the two densest k-meshes that were used, the lowest, the middle and the highest plasma frequency differ by 0.02, 0.02 and 0.39 eV, and their root mean square by 3%."]}, "run_times": {"this_property": ["r²SCAN single point with band energies (12 atoms, 196 k-points, bands at 30 k-points): 10 s on 4 vCPUs (AMD EPYC).", "r²SCAN single point with band energies, 8 runs (12 atoms, 196 k-points): from 6 s (bands at 64 k-points) to 98 s (bands at 850 k-points) on 16 vCPUs, summing to 4.1 min.", "BoltzTraP2, band interpolation and Boltzmann transport, 5 runs (12 atoms, 9 bands): from 3 s (30 irreducible k-points) to 10 s (850 irreducible k-points) on 4 vCPUs (Intel Xeon), summing to 31 s.", "Together these used 68 vCPU-minutes."]}}